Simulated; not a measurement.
{"formula": "KBi2Cl7", "space_group": "P-1", "property": "electric field gradients and quadrupole couplings", "method": {"name": "r²SCAN+rVV10", "program": "dft", "known_error": "In our tests on 74 crystals, 83 quadrupole couplings of various elements lay typically 10% from the measured ones, and within 25% four times in five, though small ones can be far off."}, "notes": ["The gradients are for atoms at rest. Vzz is the tensor's principal value of largest size. A coupling is the size of eQVzz/h, for the isotope's tabulated quadrupole moment Q (Stone, IAEA, INDC(NDS)-0833, 2021, and for Bi arXiv:2503.19488). A site's number counts its element's sites in the structure's order. The gradients are calculated with harder PAW data than usual, which can change the gradients at elements other than Bi by about a tenth.", "Spin–orbit coupling is left out, which can move the gradients at and beside Bi. In our tests it moved some heavy elements' by next to nothing, and Bi's in Bi₂Se₃ by over half.", "The remaining notes are on the crystal's structure and ground state.", "Without spin–orbit coupling, the gap in r²SCAN+rVV10 of a compound of Pb, Bi or Po can be far wider than the real one, as it is in PbTe and Bi₂Te₃.", "With spin–orbit coupling a gap in r²SCAN+rVV10 is usually too narrow, so it needn't be nearer the real one than the gap without."], "caution": "Some of these results are doubtful; see the notes after them.", "values": {"sites": {"K": {"Vzz_1e21_V_per_m2": -0.56, "asymmetry": 0.58, "isotope": "39K", "quadrupole_coupling_size_MHz": 0.818, "highest_NQR_line_MHz": 0.431}, "Bi1": {"Vzz_1e21_V_per_m2": -22.3, "asymmetry": 0.13, "Vzz_axis": "at 19° to its shortest bond (to Cl)", "isotope": "209Bi", "quadrupole_coupling_size_MHz": 228, "highest_NQR_line_MHz": 37.9}, "Bi2": {"Vzz_1e21_V_per_m2": 10.6, "asymmetry": 0.66, "Vzz_axis": "at 58° to its shortest bond (to Cl)", "isotope": "209Bi", "quadrupole_coupling_size_MHz": 108, "highest_NQR_line_MHz": 17.3}, "Cl1": {"Vzz_1e21_V_per_m2": 13.2, "asymmetry": 0.52, "isotope": "35Cl", "quadrupole_coupling_size_MHz": 26.2, "highest_NQR_line_MHz": 13.7}, "Cl2": {"Vzz_1e21_V_per_m2": 9.39, "asymmetry": 0.63, "isotope": "35Cl", "quadrupole_coupling_size_MHz": 18.5, "highest_NQR_line_MHz": 9.86}, "Cl3": {"Vzz_1e21_V_per_m2": 8.3, "asymmetry": 0.86, "isotope": "35Cl", "quadrupole_coupling_size_MHz": 16.4, "highest_NQR_line_MHz": 9.15}, "Cl4": {"Vzz_1e21_V_per_m2": -8.42, "asymmetry": 0.86, "isotope": "35Cl", "quadrupole_coupling_size_MHz": 16.6, "highest_NQR_line_MHz": 9.28}, "Cl5": {"Vzz_1e21_V_per_m2": 10.6, "asymmetry": 0.96, "isotope": "35Cl", "quadrupole_coupling_size_MHz": 20.9, "highest_NQR_line_MHz": 12.0}, "Cl6": {"Vzz_1e21_V_per_m2": 14.8, "asymmetry": 0.07, "isotope": "35Cl", "quadrupole_coupling_size_MHz": 29.1, "highest_NQR_line_MHz": 14.6}, "Cl7": {"Vzz_1e21_V_per_m2": 8.67, "asymmetry": 0.32, "isotope": "35Cl", "quadrupole_coupling_size_MHz": 17.1, "highest_NQR_line_MHz": 8.7}}}, "structure": {"cell": {"a": 6.851, "b": 8.684, "c": 10.635, "alpha": 75.3, "beta": 72.26, "gamma": 72.84}, "sites": [["K", "2i", 0.0665, 0.1724, 0.1324], ["Bi", "2i", 0.3164, 0.6305, 0.164], ["Bi", "2i", 0.4211, 0.2529, 0.532], ["Cl", "2i", 0.091, 0.2501, 0.8021], ["Cl", "2i", 0.1721, 0.3471, 0.3639], ["Cl", "2i", 0.2561, 0.485, 0.9886], ["Cl", "2i", 0.2744, 0.8538, 0.3241], ["Cl", "2i", 0.3015, 0.9474, 0.6236], ["Cl", "2i", 0.3469, 0.8739, 0.9711], ["Cl", "2i", 0.3539, 0.5475, 0.6484]], "relaxed_in": "r²SCAN+rVV10", "starting_structure": "a guess, made by putting other elements into another crystal's structure, and relaxing or resizing it with learned potentials"}, "ground_state": {"method": "r²SCAN+rVV10", "program": "dft", "energy_above_hull_meV_per_atom": 1, "magnetic_order": "none"}, "notes_on_the_results": {"notes": ["By Löwdin's projections, Bi1's p orbital along the axis of Vzz holds 0.65 electrons, and the two across it 0.60 each on average; Bi2's p orbital along the axis of Vzz holds 0.59 electrons, and the two across it 0.61 each on average. These counts move charge from anions to cations, so they compare only between sites with like neighbours, and to about 0.03 electron. In our tests an imbalance of under 0.2 electron followed the gradient poorly.", "Where the asymmetry is near 1, Vzz's sign and axis say little.", "The remaining notes are on the crystal's structure and ground state.", "Learned potentials relaxed some other structures of this formula and put them higher, and DFT didn't calculate them, so one may still be lower."]}, "run_times": {"this_property": ["r²SCAN+rVV10 single point with electric field gradients (20 atoms, 72 k-points, 800 eV cutoff): 44 s on 16 vCPUs (Intel Xeon).", "r²SCAN+rVV10 single point (20 atoms, 72 k-points): 25 s on 16 vCPUs (Intel Xeon).", "Together these used 18 vCPU-minutes."]}}